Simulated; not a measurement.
{"formula": "MgW2Rh9", "space_group": "P4/mmm", "property": "relaxed structure and formation energy", "method": {"name": "r²SCAN", "program": "dft", "known_error": "On alloys and other crystals with few anions or none in our tests, it missed measured formation enthalpies by 0.05 eV per atom and volumes by 1.5% on average. Its competing phases and elements may have used any of our builds. Put on one zero, their energies agreed within 0.13 meV per atom in nine of ten, but about one magnetic run in fifty ended in another state."}, "notes": ["A learned potential took the relaxation's first steps, and DFT finished it. No distortion of lower symmetry was looked for, except any that an order of spins or orbitals brings, so the crystal may be unstable against one.", "The values with spin–orbit coupling rest on a further run, with no atom moved. All the others leave it out.", "The hull is built from a list of measured and predicted phases of these elements, in the same method. Most of those were relaxed by a learned potential and then loosely by DFT, which in a few left the potential's cell as it was.", "In our tests the cohesive energies of 22 transition metals missed by 0.4 eV per atom on average, and a compound carries its elements' errors in proportion.", "The states at the Fermi level are averaged over about 0.1 eV.", "A label such as Rh1 counts that element's sites, in the structure's order.", "The formation energy is relative to hcp Mg, bcc W and fcc Rh.", "Our list of phases has no other structure of this formula, so none was compared."], "values": {"formation_energy_eV_per_atom": -0.285, "energy_above_hull_meV_per_atom": 6, "cohesive_energy_eV_per_atom": 5.84, "band_gap_eV": 0.0, "states_at_fermi_level_per_eV_per_atom": 0.63, "unenhanced_sommerfeld_coefficient_mJ_per_K2_per_mol_of_atoms": 1.48, "density_g_per_cm3": 12.88, "volume_Å3_per_atom": 14.16, "magnetic_order": "none", "formation_energy_with_spin_orbit_eV_per_atom": -0.278, "band_gap_with_spin_orbit_eV": 0.0, "states_at_fermi_level_with_spin_orbit_per_eV_per_atom": 0.63, "dimensions_of_bonding": 3, "is_polar": false, "nearest_neighbours_Å": {"W–Rh": 2.61, "Rh–Rh": 2.68, "Mg–Rh": 2.72}, "neighbours": {"Mg": "12 Rh (4 at 2.72 and 8 at 2.77 Å) [cuboctahedron]", "W": "12 Rh (4 at 2.61, 4 at 2.72 and 4 at 2.77 Å) [cuboctahedron]", "Rh1": "4 Mg at 2.72 Å and 8 Rh at 2.77 Å [cuboctahedron]", "Rh2": "8 Rh (4 at 2.68 and 4 at 2.72 Å) and 4 W at 2.77 Å [cuboctahedron]", "Rh3": "8 Rh (4 at 2.68 and 4 at 2.69 Å) and 4 W at 2.72 Å [cuboctahedron]", "Rh4": "2 W at 2.61 Å, 8 Rh (2 at 2.69, 4 at 2.72 and 2 at 2.77 Å) and 2 Mg at 2.77 Å [cuboctahedron]"}, "shortest_distances_of_other_pairs_Å": {"Mg–W": 3.76, "Mg–Mg": 3.84, "W–W": 3.84}, "lowest_mixture_of_other_formulas": [{"formula": "MgWRh6", "space_group": "P4/mmm", "share_of_atoms": 0.667, "formation_energy_eV_per_atom": -0.296, "structure_is_by_analogy": true}, {"formula": "WRh3", "space_group": "P6_3/mmc", "share_of_atoms": 0.333, "formation_energy_eV_per_atom": -0.28, "structure_is_from": "the Materials Project"}], "energy_above_that_mixture_meV_per_atom": 6}, "structure": {"cell": {"a": 3.843, "c": 11.507}, "sites": [["Mg", "1a", 0, 0, 0], ["W", "2g", 0, 0, 0.3271], ["Rh", "1c", 0.5, 0.5, 0], ["Rh", "2e", 0, 0.5, 0.5], ["Rh", "2h", 0.5, 0.5, 0.3372], ["Rh", "4i", 0, 0.5, 0.174]], "relaxed_in": "r²SCAN", "before_relaxation": {"source": "a calculated one from the Alexandria database", "space_group": "P4/mmm", "cell": {"a": 3.877, "c": 11.628}, "sites": [["Mg", "1a", 0, 0, 0], ["W", "2g", 0, 0, 0.3274], ["Rh", "1c", 0.5, 0.5, 0], ["Rh", "2e", 0, 0.5, 0.5], ["Rh", "2h", 0.5, 0.5, 0.337], ["Rh", "4i", 0, 0.5, 0.1737]]}}, "notes_on_the_results": {"notes": ["No lower state came from starting with parallel or opposed spins."]}, "run_times": {"relaxation_and_ground_state": ["The learned potential PET-MAD, first guess at the structure, which DFT may not use (12 atoms): 12 s on 4 vCPUs (AMD EPYC).", "r²SCAN single point, 9 runs (12 atoms): from 9 s (200 k-points, light settings) to 18 s (486 k-points) on 4 vCPUs (AMD EPYC), summing to 1.8 min.", "r²SCAN single point, 3 runs (24 atoms, spin-polarised, light settings): from 11 s (98 k-points) to 14 s (100 k-points) on 16 vCPUs (AMD EPYC), summing to 38 s.", "r²SCAN relaxation (12 atoms, 256 k-points, 5 steps): 11 s on 16 vCPUs (AMD EPYC).", "r²SCAN single point with band energies (12 atoms, 256 k-points, bands at 126 k-points): 9 s on 16 vCPUs (AMD EPYC).", "r²SCAN single point with density of states (12 atoms, 128 k-points, 1,024-point k-mesh for the density of states): 18 s on 4 vCPUs (AMD EPYC).", "r²SCAN+SOC single point with density of states (12 atoms, 128 k-points, 1,024-point k-mesh for the density of states): 24 s on 16 vCPUs (AMD EPYC).", "Together these used 31 vCPU-minutes."]}}